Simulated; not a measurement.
{"formula": "Pd4Au3Zn", "space_group": "I4/mmm", "property": "relaxed structure and formation energy", "method": {"name": "r²SCAN", "program": "dft", "known_error": "On alloys and other crystals with few anions or none in our tests, it missed measured formation enthalpies by 0.05 eV per atom and volumes by 1.5% on average. Its competing phases and elements may have used any of our builds. Put on one zero, their energies agreed within 0.13 meV per atom in nine of ten, but about one magnetic run in fifty ended in another state."}, "notes": ["A learned potential took the relaxation's first steps, and DFT finished it. No distortion of lower symmetry was looked for, except any that an order of spins or orbitals brings, so the crystal may be unstable against one.", "The values with spin–orbit coupling rest on a further run, with no atom moved. All the others leave it out.", "The hull is built from a list of measured and predicted phases of these elements, in the same method. Most of those were relaxed by a learned potential and then loosely by DFT, which in a few left the potential's cell as it was.", "In our tests the cohesive energies of 22 transition metals missed by 0.4 eV per atom on average, and a compound carries its elements' errors in proportion.", "The states at the Fermi level are averaged over about 0.1 eV.", "A label such as Au1 counts that element's sites, in the structure's order.", "The formation energy is relative to fcc Pd (ferromagnetic in r²SCAN, unlike the real metal; the moments lower that metal by about 10 meV per Pd atom), fcc Au and hcp Zn.", "Our list of phases has no other structure of this formula, so none was compared."], "structure": {"cell": {"a": 4.096, "c": 14.978}, "sites": [["Pd", "8g", 0, 0.5, 0.1198], ["Au", "2a", 0, 0, 0], ["Au", "4e", 0, 0, 0.2499], ["Zn", "2b", 0, 0, 0.5]], "relaxed_in": "r²SCAN", "before_relaxation": {"source": "a calculated one from the Alexandria database", "space_group": "I4/mmm", "cell": {"a": 4.101, "c": 15.384}, "sites": [["Pd", "8g", 0, 0.5, 0.1201], ["Au", "2a", 0, 0, 0], ["Au", "4e", 0, 0, 0.25], ["Zn", "2b", 0, 0, 0.5]]}}, "values": {"formation_energy_eV_per_atom": -0.232, "energy_above_hull_meV_per_atom": 24, "cohesive_energy_eV_per_atom": 3.75, "band_gap_eV": 0.0, "states_at_fermi_level_per_eV_per_atom": 0.51, "unenhanced_sommerfeld_coefficient_mJ_per_K2_per_mol_of_atoms": 1.19, "density_g_per_cm3": 14.3, "volume_Å3_per_atom": 15.7, "magnetic_order": "none", "formation_energy_with_spin_orbit_eV_per_atom": -0.239, "band_gap_with_spin_orbit_eV": 0.0, "states_at_fermi_level_with_spin_orbit_per_eV_per_atom": 0.51, "dimensions_of_bonding": 3, "is_polar": false, "nearest_neighbours_Å": {"Pd–Au": 2.72, "Pd–Zn": 2.72}, "neighbours": {"Pd": "6 Au (2 at 2.72 and 4 at 2.83 Å), 2 Zn at 2.72 Å and 4 Pd at 2.90 Å [cuboctahedron]", "Au1": "8 Pd at 2.72 Å and 4 Zn at 2.90 Å [cuboctahedron]", "Au2": "8 Pd at 2.83 Å and 4 Au at 2.90 Å [cuboctahedron]", "Zn": "8 Pd at 2.72 Å and 4 Au at 2.90 Å [cuboctahedron]"}, "lowest_mixture_of_other_formulas": [{"formula": "PdAu", "space_group": "I4_1/amd", "share_of_atoms": 0.5, "formation_energy_eV_per_atom": -0.111, "structure_is_from": "our own calculations"}, {"formula": "Pd2AuZn", "space_group": "P4/mmm", "share_of_atoms": 0.5, "formation_energy_eV_per_atom": -0.401, "structure_is_from": "Alexandria"}], "energy_above_that_mixture_meV_per_atom": 24}, "notes_on_the_results": {"notes": ["The relaxed crystal is itself among the listed phases, one from Alexandria.", "No lower state came from starting with parallel spins."]}, "run_times": {"relaxation_and_ground_state": ["The learned potential PET-MAD, first guess at the structure, which DFT may not use (8 atoms): 9 s on 4 vCPUs (Intel Xeon).", "r²SCAN single point, 5 runs (8 atoms): from 7 s (243 k-points, light settings) to 19 s (800 k-points) on 4 vCPUs (AMD EPYC), summing to 54 s.", "r²SCAN relaxation (8 atoms, 400 k-points, 5 steps): 16 s on 4 vCPUs (AMD EPYC).", "r²SCAN single point with band energies (8 atoms, 400 k-points, bands at 172 k-points): 29 s on 4 vCPUs (AMD EPYC).", "r²SCAN single point with density of states (8 atoms, 147 k-points, 1,176-point k-mesh for the density of states): 16 s on 4 vCPUs (AMD EPYC).", "r²SCAN+SOC single point with density of states (8 atoms, 147 k-points, 1,176-point k-mesh for the density of states): 16 s on 16 vCPUs (AMD EPYC).", "Together these used 13 vCPU-minutes."]}}